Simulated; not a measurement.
{"property": "binding of a point defect to a dislocation", "host": "AlP", "host_structure": "zinc-blende", "dislocation": "30° Shockley partial", "burgers_vector": "1/6⟨112⟩, 2.24 Å long", "line": "⟨110⟩", "glide_plane": "{111}", "core": "Al core", "form": "glide set, with its core atoms paired along the line", "defect": "As in place of Al", "series": ["Substitutes for Al, and its vacancy, at the 30° Shockley partial (Al core) in AlP, by defect", "As in place of Al at the dislocations of AlP, by dislocation"], "definition": "The defect's energy in the perfect crystal less that at its best place found at the core, each over the same cell without it, so that a positive value means attraction. The defect is defined by the atoms added and removed, and may take any shape. The main value has the Fermi level 55% of the way up each method's own gap, which is about as near to the middle as the clean cores stay neutral in HSE06, and on each side the charge that HSE06 makes stable there, among those found. The cores' own bands keep their filling.", "cell": "A periodic cell of 576 atoms, 15.5 Å long along the line, has two straight dislocations of opposite sign, joined by a ribbon of intrinsic stacking fault. Each lies 19 Å from the nearest other, and the cell was strained to cancel its mean stress, except along the line. The two cores are chemically unlike, and can carry opposite charges, which shifts each one's electrostatic potential. One dislocation takes the defect.", "method": "Plane-wave PAW DFT in our DFT code, at 0 K, with no vibrations or spin–orbit coupling. Every run has a cutoff of 330 eV (the middle of its fade, and below the program's default for many elements) and Gaussian smearing of 0.01 eV. r²SCAN relaxed the structures, at its own lattice. The values in HSE06 and a dielectric-dependent r²SCAN hybrid (13.6% exact exchange, which is 1/ε∞ in r²SCAN) are single points on those. Each supercell's energy follows our DFT code's search for lower electronic states, magnetic ones included. The reference is a perfect supercell of 576 atoms with the same length along the line. Forces are under 0.02 eV/Å, at the k-point (¼, ¼, ¼). Charged cells have Kumagai and Oba's correction, with r²SCAN's static permittivity (a mean of 9.5), and the two cells are aligned by the potential at the atoms farthest from the cores. A charge counts only where our own test finds its carriers bound to the defect, and not spread through the cell or along a core. A carrier that only a hybrid's own relaxation would trap is missed.", "search": "At the core the learned potential PET-MAD made 62 relaxations, from unlike sites and from random leaps. At each charge of the main search another learned potential relaxed 42 starts. DFT relaxed 15 structures: the lowest of those and some sites picked for their strain or bonding, and at other charges its own lowest and some with a bond opened. The perfect crystal was searched likewise, with 13 in DFT.", "known_errors": "This kind of calculation missed its small check against measurements. In Si, r²SCAN binds neutral O 44% and neutral B 90% more strongly than measured, and neutral Au 53% more weakly, though measurements average over sites. A weaker check of sites, mostly against images of nitride alloys, passed with 9 of 10: in eight cases in GaN, AlN and diamond (four from one experiment) r²SCAN puts the solute on the observed side of the core, as its size alone would, and in GaN it picks the dislocation that gathers more Al, but not the one that gathers more Mg. Binding energies in other hosts, and the charge levels, are unchecked. In 15 repeats, a cell with 1.8 times the atoms changed r²SCAN's binding by 0.025 eV (3%) on average, and by up to 0.08 eV (20%) for a charged dopant in GaAs. In 5, a longer line changed it by 0.016 eV (1%) on average. In 29 random cases, two searches from different seeds, one twice as wide and neither with exchanges of atoms, gave main values within 0.05 eV in 25. For a vacancy and an interstitial in SiC they differed by 0.6 and 0.7 eV (19 and 66%). In 6 cases the energy at some charge differed by over 0.1 eV, so the other charges and the levels are less sure. On 67 bindings in 14 semiconductors, r²SCAN in VASP differed by 0.024 eV (2%) on average, and at most by 0.18 eV (43%), for Cu in InP. That leaves out five in which VASP ended in another spin state, and those in which it gave no value. In 58 tests of r²SCAN, PBEsol and RPBE on small cells, these settings gave forces within 0.5% of those at 600 eV with the default cores.", "doubts": ["A charged defect's binding here includes the electrostatic potential of a charged line, which depends on the distance to the other core, and in a real crystal on its screening.", "Some of these results are doubtful; see the notes after them."], "charge": {"at_the_core": 2, "in_the_perfect_crystal": 1}, "binding_energy_eV": {"r²SCAN": 2.08, "HSE06": 2.2, "dielectric-dependent r²SCAN hybrid": 2.22}, "agreement": "All find attraction. They span 0.14 eV, or 6% of their mean size.", "by_charge": {"+3": {"r²SCAN at the core": "3 P + 1 Al at 2.32–2.73 Å, 1.0 μB, but not stable while the clean core is neutral, so the core itself may hold these carriers", "r²SCAN in the perfect crystal": "not calculated"}, "+2": {"r²SCAN at the core": "3 P + 1 Al at 2.32–2.73 Å, 0.0 μB", "r²SCAN in the perfect crystal": "4 P at 2.36 Å, 0.0 μB", "binding_eV": {"r²SCAN": 2.49, "HSE06": 2.44}}, "+1": {"r²SCAN at the core": "3 P + 1 Al at 2.32–2.66 Å, 1.0 μB", "r²SCAN in the perfect crystal": "4 P at 2.44–2.45 Å, 1.0 μB", "binding_eV": {"r²SCAN": 1.96, "HSE06": 1.95}}, "0": {"r²SCAN at the core": "3 P + 1 Al at 2.32–2.89 Å, 0.0 μB", "r²SCAN in the perfect crystal": "4 P at 2.51 Å, 0.0 μB", "binding_eV": {"r²SCAN": 1.53, "HSE06": 1.58}}, "−1": {"r²SCAN at the core": "not calculated", "r²SCAN in the perfect crystal": "3 P at 2.42–2.43 Å, 1.0 μB, and metastable, as freeing carriers to a band gains 0.34 eV"}, "−2": {"r²SCAN at the core": "not calculated", "r²SCAN in the perfect crystal": "4 P at 2.47–3.08 Å, 0.0 μB, and metastable, as freeing carriers to a band gains 0.63 eV"}}, "charge_levels": {"about": "Transitions between the charges that count, in eV above the perfect crystal's valence edge, so with no shallow, hydrogen-like ones. HSE06 has only the charges that r²SCAN makes stable, or nearly so, in or near its gap, at the core or in the crystal. The core's are given only within the window in which the clean core stays neutral, as judged by the clean array's bands and by opening a bond to trap two carriers. Here it's narrowed by a deeper trap, which separate runs found by relaxing a guest's charged form without the guest.", "r²SCAN": {"crystal's_gap": 1.92, "in_the_perfect_crystal": {"+2/+1": 0.65, "+1/0": 1.14}, "window": [1.04, 1.85], "at_the_core": {"+2/+1": 1.17, "+1/0": 1.57}, "binding_eV_with_the_Fermi_level_at_the_window's_ends": [2.1, 1.53]}, "HSE06": {"crystal's_gap": 2.28, "in_the_perfect_crystal": {"+2/+1": 1.01, "+1/0": 1.45}, "window": [1.26, 2.28], "at_the_core": {"+2/+1": 1.51, "+1/0": 1.83}, "binding_eV_with_the_Fermi_level_at_the_window's_ends": [2.2, 1.58]}}, "by_place": {"about": "r²SCAN's binding at each unlike place that it relaxed, with the charge 0 there and in the perfect crystal. It leaves out 1 where the defect didn't hold that charge or the other dislocation changed, which may be lower.", "columns": ["x from the core's middle (Å)", "y", "the clean site's volume (% over the crystal's)", "nearest atoms", "binding (eV)"], "rows": [[0.0, 0.5, 4.0, "3 P + 1 Al at 2.32–2.89 Å", 1.53], [0.2, 0.5, 3.0, "3 P + 1 Al at 2.38–2.74 Å", 1.42], [1.8, -2.8, 4.5, "4 P at 2.45–2.77 Å", 0.43], [-1.0, 3.6, -4.9, "4 P at 2.40–2.55 Å", 0.02], [-9.5, -9.2, 0.1, "4 P at 2.50–2.53 Å", 0.01, "between the dislocations"]]}, "structures_in_r²SCAN": {"about": "Of the main states. Atoms are given in Å from the guest, with z along the line, and at the core y normal to {111}. The crystal's nearest neighbours are 2.37 Å apart. A Löwdin charge depends on its basis, and suits only a comparison of the two places.", "clean_core": {"period_ang": 7.75, "in_7.75_ang_of_line": {"rings_of_3_4_5_or_7_atoms": {"5": 3}, "atoms_without_their_four_usual_neighbours": {"Al bonded to 1 Al and 3 P": 2}}, "shortest_and_longest_bonds_ang": {"Al–P": [2.32, 2.46], "Al–Al": [2.59, 2.59]}, "least_and_greatest_bond_angle_deg": [87, 127]}, "at_the_core": {"ang_from_the_core's_middle": 0.6, "side": "the extra half-plane's (compressed)", "clean_site's_Voronoi_volume_percent_over_the_crystal's": 3.0, "clean_site's_neighbours": {"Al": 1, "P": 3}, "electron's_potential_energy_at_the_clean_site_over_the_far_atoms'_eV": 0.91, "nearest_atoms": "3 P + 1 Al at 2.32–2.73 Å", "ang_off_its_site": 0.09, "host_atoms_that_moved_over_0.3_bonds": 0, "Lowdin_charge_e": 0.27, "moment_added_to_the_cell_muB": 0.0, "charge_correction_eV": 0.31, "atoms": ["As 0.00 0.00 0.00", "P 2.04 -1.05 0.39", "P 0.05 2.22 0.73", "P -1.90 -1.01 1.01", "Al -0.03 -0.02 -2.73", "Al -3.19 -0.26 -0.90", "Al -1.11 3.05 -1.17", "Al 3.20 -0.27 -1.60", "P -2.07 -1.09 -2.81", "Al 2.31 2.95 0.59", "P 0.02 2.27 -3.09", "Al 1.76 -3.46 -0.05", "Al 3.10 -0.21 2.41", "P -3.26 2.11 -1.00", "Al -1.68 -3.41 1.43", "P 1.93 -1.05 -3.49", "Al -1.09 2.94 2.75", "P 3.33 2.10 -1.38", "P -0.51 -4.15 -0.47"]}, "in_the_perfect_crystal": {"nearest_atoms": "4 P at 2.44–2.45 Å", "ang_off_its_site": 0.0, "host_atoms_that_moved_over_0.3_bonds": 0, "Lowdin_charge_e": 0.34, "moment_added_to_the_cell_muB": 1.0, "guest's_Hirshfeld_moment_muB": 0.1, "charge_correction_eV": 0.08, "atoms": ["As 0.00 0.00 0.00", "P 0.00 2.44 0.00", "P -2.30 -0.81 0.00", "P 1.15 -0.81 2.00", "P 1.15 -0.81 -2.00", "Al -0.02 0.02 -3.91", "Al 1.12 -3.21 1.93", "Al -0.02 0.02 3.91", "Al -1.14 3.17 -1.97", "Al 1.12 -3.21 -1.93", "Al -2.23 -3.21 0.00", "Al -1.14 3.17 1.97", "Al 2.28 3.17 0.00", "Al -3.37 0.02 -1.97", "Al 3.40 0.02 1.93", "Al -3.37 0.02 1.97", "Al 3.40 0.02 -1.93"]}}, "notes_on_the_results": {"doubts": ["In HSE06 the clean cell would itself take up charge at that Fermi level, so the neutral line isn't the true reference there."]}, "run_times": ["r²SCAN relaxation of the host alone in the dipole's cell, with a search for lower electronic states, in our DFT code (576 atoms): 26 s on one H100.", "a search of a defect's sites and shapes, with the learned potential PET-MAD, 2 runs (576 atoms): 193 to 253 s each on 16 vCPUs (AMD EPYC 9755).", "r²SCAN relaxation of the defect in the dipole's cell, with a search for lower electronic states, in our DFT code, 15 runs (576 atoms): 29 to 66 s each on one H100.", "relaxations with a learned potential, and not DFT, 10 runs (576 atoms): 4 to 9 s each on one shared H100.", "HSE06 single point of the defect in the dipole's cell, with a search for lower electronic states, in our DFT code, 4 runs (576 atoms): 52 to 55 s each on one H100.", "HSE06 single point of the host alone in the dipole's cell, with a search for lower electronic states, in our DFT code (576 atoms): 45 s on one H100.", "r²SCAN relaxation of carriers that the clean core traps, in the dipole's cell, with a search for lower electronic states, in our DFT code, 2 runs (576 atoms): 24 to 43 s each on one H100.", "HSE06 single point of carriers that the clean core traps, in the dipole's cell, with a search for lower electronic states, in our DFT code (576 atoms): 45 s on one H100.", "dielectric-dependent r²SCAN hybrid single point of the defect in the dipole's cell, with a search for lower electronic states, in our DFT code (576 atoms): 73 s on one H100.", "dielectric-dependent r²SCAN hybrid single point of the host alone in the dipole's cell, with a search for lower electronic states, in our DFT code (576 atoms): 65 s on one H100.", "r²SCAN relaxation of the host alone in the perfect supercell, with a search for lower electronic states, in our DFT code (576 atoms): 24 s on one H100.", "r²SCAN relaxation of the defect in the perfect supercell, with a search for lower electronic states, in our DFT code, 13 runs (576 atoms): 28 to 63 s each on one H100.", "HSE06 single point of the defect in the perfect supercell, with a search for lower electronic states, in our DFT code, 5 runs (576 atoms): 52 to 58 s each on one H100.", "HSE06 single point of the host alone in the perfect supercell, with a search for lower electronic states, in our DFT code (576 atoms): 44 s on one H100.", "dielectric-dependent r²SCAN hybrid single point of the defect in the perfect supercell, with a search for lower electronic states, in our DFT code (576 atoms): 72 s on one H100.", "dielectric-dependent r²SCAN hybrid single point of the host alone in the perfect supercell, with a search for lower electronic states, in our DFT code (576 atoms): 68 s on one H100."]}